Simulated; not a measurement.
{"formula": "NbVCo", "space_group": "Imma", "property": "magnetic ordering temperature, exchange couplings and magnons", "method": {"name": "r²SCAN linear response, with a classical Monte Carlo", "program": "The DFT code and UppASD 6.0.2"}, "notes": ["The spins are turned slightly, with all the electrons free to relax, and the energy is mapped on E = −Σ J e·e over pairs of unit vectors, so a positive J favours parallel spins.", "The model leaves out anisotropy, which can hold a collinear order against a small gain.", "The Curie–Weiss temperature is much rougher than an ordering temperature, and can have the wrong sign where couplings compete.", "A coupling's neighbours are the number of such pairs that an atom of its first site has, on average.", "The remaining notes are on the crystal's structure and ground state.", "r²SCAN puts the magnetic metals Cr, Fe and Co too low in energy beside many of their compounds, so one that has been made can seem unstable, most of all where that element is among its competing phases.", "r²SCAN can give a metal moments that are too large, or that the real one lacks, and can choose the wrong order."], "caution": "Some of these results are doubtful; see the notes after them.", "structure": {"cell": {"a": 4.818, "b": 5.018, "c": 6.834}, "sites": [["Nb", "4e", 0, 0.25, 0.6229], ["V", "4c", 0.25, 0.25, 0.25], ["Co", "4a", 0, 0, 0]], "relaxed_in": "r²SCAN", "starting_structure": "a calculated one from the Alexandria database"}, "values": {"neel_temperature_K": null, "mean_field_temperature_K": null, "curie_weiss_temperature_K": 10.0, "model_keeps_the_order": false, "magnon_bandwidth_meV": null, "mean_spins_with_what_they_induce_μB": {"Co": 0.81}, "chief_couplings": [{"pair": "Co–Co", "distance_Å": 2.51, "neighbours": 2, "spins": "opposed", "J_meV": -7.39}, {"pair": "Co–Co", "distance_Å": 4.18, "neighbours": 4, "spins": "opposed", "J_meV": 2.28}, {"pair": "Co–Co", "distance_Å": 4.82, "neighbours": 2, "spins": "parallel", "J_meV": 4.45}, {"pair": "Co–Co", "distance_Å": 4.88, "neighbours": 4, "spins": "parallel", "J_meV": 1.93}, {"pair": "Co–Co", "distance_Å": 4.88, "neighbours": 4, "spins": "parallel", "J_meV": 1.34}, {"pair": "Co–Co", "distance_Å": 5.02, "neighbours": 2, "spins": "parallel", "J_meV": -2.97}, {"pair": "Co–Co", "distance_Å": 5.43, "neighbours": 4, "spins": "opposed", "J_meV": -1.08}]}, "ground_state": {"method": "r²SCAN", "program": "dft", "energy_above_hull_meV_per_atom": 20, "magnetic_order": "antiferromagnetic"}, "notes_on_the_results": {"notes": ["In this calculation it is a metal.", "All of one atom's couplings add up to: Co +27.1 meV. In such a sum each counts as positive where it favours this order. The model fades them out between 12 and 24 Å, and each sum is of the faded ones, though the chief couplings are given whole. In the model, parallel spins lie 12 meV per spin above this order, with the structure held.", "Cooled in UppASD, the model ends in a spiral or canted state, 0.78 meV per spin below this order. That gain is 5.5% of the cooled state's energy. In that state the Co–Co pairs at 4.18 Å that are opposed in this order have a mean cosine of +1.00, and the Co–Co pairs at 4.88 Å that are parallel in this order have a mean cosine of −0.22.", "In a classical Monte Carlo (UppASD) the cooled state orders at 70 K, against 110 K in mean field. Since that state isn't the collinear order that was calculated, neither of its temperatures is given as a value. Couplings from small turns may not hold so far from the calculated order, so they suggest only that turning some spins would lower it. Moments this small change their size as they turn, which the model leaves out, so the temperatures may be wrong by a factor of two or more.", "The response is on a k-mesh of 1,000 points, with a smearing of 0.1 eV.", "A metal's distant couplings converge slowly. In our test on 142 metals of up to 16 atoms, by the force theorem, a k-mesh 1.5 times as fine, with the couplings faded out by 36 Å, changed the mean-field temperature by a median 1%. It changed those stiffnesses and magnon speeds that we would give as values by a median 3%, and one in ten by over 14%, and it reversed the order's stability against small turns in 9 of the metals."]}, "run_times": {"this_property": ["r²SCAN single point (6 atoms, 192 k-points, spin-polarised, light settings): 6 s on 4 vCPUs (AMD EPYC).", "r²SCAN single point with exchange couplings (6 atoms, 10×10×10 k-mesh, spin-polarised): 29 min on 8 vCPUs (Intel Xeon).", "UppASD, classical Heisenberg Monte Carlo temperature scan with the model's ground state (2 spins and 1,384 couplings per cell, supercells of some thousands of spins): 3.9 min on 4 vCPUs (AMD EPYC).", "Together these used 4.1 vCPU-hours."]}}